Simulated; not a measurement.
{"formula": "InAlSb2", "space_group": "I-42d", "property": "point defect", "of": {"defect": "In on Al's site"}, "method": {"name": "HSE06 supercell at one k-point, with the atoms held where r²SCAN+rVV10 left them after a search in PBEsol, and corrected for its size", "program": "VASP 6.6.1, with our DFT code for the band gap and the permittivities, and pydefect 0.10.1 for the correction", "known_error": "This sort of defect wasn't checked systematically, but donors' levels deeper than 0.1 eV were 0.3 eV from measured ones on average, and anion vacancies' 0.5 eV."}, "notes": ["Charges from +2 to −4 were calculated, in a supercell of 48 atoms whose images lie 11.8 Å apart. There, at one mean-value k-point, away from Γ, VASP relaxed 21 defect structures with PBEsol, and then, with r²SCAN+rVV10, the best at each charge that the defect held. A relaxation stops, often at its first step in the second functional, once it is predicted to gain under 4 meV more in the first or 8 meV in the second, and that gain is counted. One that runs out of steps may have up to 50 meV left. The size correction (after Kumagai and Oba) uses a static permittivity of 13.6 to 13.8 by axis.", "An electron that might trap itself beside it wasn't sought. Only the nearest neighbours are listed, so longer bonds may be left out.", "The remaining notes are on the crystal's structure and ground state.", "Without spin–orbit coupling, a narrow gap in r²SCAN+rVV10 of a compound of Sb, Te, Hg or Tl can be too wide as well as too narrow.", "With spin–orbit coupling a gap in r²SCAN+rVV10 is usually too narrow, so it needn't be nearer the real one than the gap without."], "structure": {"cell": {"a": 6.335, "c": 12.634}, "sites": [["In", "4a", 0, 0, 0], ["Al", "4b", 0, 0, 0.5], ["Sb", "8d", 0.271, 0.25, 0.125]], "relaxed_in": "r²SCAN+rVV10", "starting_structure": "a calculated one from the Alexandria database"}, "values": {"host_band_gap_eV": 1.33, "stable_charges": [0], "transition_levels": []}, "ground_state": {"method": "r²SCAN+rVV10", "program": "our DFT code", "energy_above_hull_meV_per_atom": 0, "magnetic_order": "none"}, "notes_on_the_results": {"notes": ["VASP then ran HSE06 on one of the defect's structures and on the perfect cell, with the atoms held. Those are the states that were stable in r²SCAN or might become so, and the hybrid hasn't tested any other charge. The valence-band top is the perfect cell's highest level, moved by r²SCAN's step from its k-point to the true top, and the gap of 1.3 eV is HSE06's by our DFT code. These values leave out spin–orbit coupling, which narrows the ground state's gap by 0.20 eV.", "The defect is neutral at every Fermi level, with no level found in the gap. No positive state was found to be stable in the gap. No negative state was found to be stable in the gap.", "Counting from the valence-band top, the study from r²SCAN+rVV10's energies, in the same gap, has no level in the gap.", "At a charge of 0, it has 4 Sb at 2.79 Å, where Al had 4 Sb at 2.67 Å."]}, "run_times": {"this_property": ["Our DFT code, r²SCAN single point, 2 runs (8 atoms): 6 s (36 k-points) and 11 s (147 k-points) on 4 vCPUs (AMD EPYC).", "Our DFT code, r²SCAN single point with band energies, 3 runs (8 atoms): from 6 s (36 k-points, bands at 7 k-points) to 11 s (36 k-points, bands at 39 k-points) on 4 vCPUs (AMD EPYC), summing to 26 s.", "Our DFT code, HSE06 single point with band energies (8 atoms, 75 k-points, bands at 2 k-points): 57 s on 16 vCPUs (AMD EPYC).", "Our DFT code, r²SCAN DFPT Γ-point phonons, permittivity and Born charges with their ground state (8 atoms, 5×5×5 k-mesh, further k-points of its own for the field's response): 41 s on 16 vCPUs (AMD EPYC).", "pydefect, finite-size charge corrections, 22 runs: 2 to 3 s each on 4 vCPUs (AMD EPYC), summing to 56 s.", "Its runs, timed or not, include those on the perfect crystal, and the semilocal search for the defect's structures."]}}